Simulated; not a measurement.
{"formula": "Zn3P2", "space_group": "P4_2/nmc", "property": "relaxed structure and ground state", "method": {"name": "PBE", "program": "VASP 6.6.1", "in_general": "The crystal is relaxed with density functional theory in VASP, a plane-wave PAW code, using PBE, a GGA functional, with spin. DFT starts from a learned potential's guess (PET-MAD or PET-OMat) where that lies near the starting structure, and from the starting structure too where the guess goes far. A few collinear magnetic orders are tried wherever a moment survives, and the relaxation keeps the starting symmetry unless such an order lowers it. All this is at 0 K, for perfectly ordered crystals, without zero-point energy, spin–orbit coupling, a Hubbard U or long-range dispersion forces. VASP gives the energies, forces and stresses, and our own optimiser moves the atoms and the cell, with the stress corrected for the finite cutoff."}, "values": {"volume_Å3_per_atom": 18.89, "density_g_per_cm3": 4.54, "formation_energy_eV_per_atom": -0.206, "band_gap_eV": 0.32, "least_direct_gap_eV": 0.32, "magnetic_order": "none"}, "structure": {"origin_choice": 2, "cell": {"a": 8.127, "c": 11.441}, "sites": [["Zn", "8g", 0.25, 0.0346, 0.1365], ["Zn", "8g", 0.25, 0.5026, 0.3987], ["Zn", "8g", 0.25, 0.5347, 0.8565], ["P", "4c", 0.75, 0.25, 0.0029], ["P", "4d", 0.25, 0.25, 0.4963], ["P", "8f", 0.0038, 0.9962, 0.25]], "relaxed_in": "PBE", "starting_structure": "a measured one from the Crystallography Open Database", "before_relaxation": {"space_group": "P4_2/nmc", "origin_choice": 2, "cell": {"a": 8.078, "c": 11.397}, "sites": [["Zn", "8g", 0.25, 0.0325, 0.1334], ["Zn", "8g", 0.25, 0.5033, 0.3962], ["Zn", "8g", 0.25, 0.5324, 0.8568], ["P", "4c", 0.75, 0.25, 0.0029], ["P", "4d", 0.25, 0.25, 0.4943], ["P", "8f", 0.0043, 0.9957, 0.25]]}}, "measured": ["Measured at an unlisted temperature: a = 8.078 Å and c = 11.397 Å (Zhurnal Strukturnoi Khimii 45, 889, 2004; COD 1539991). The relaxed volume is 1.6% larger. In the measured cell, the relaxed fractional coordinates put every atom within 0.04 Å of its measured place."], "notes_on_the_results": {"notes": ["Relaxed Zn₃P₂: space group P4_2/nmc, 40 atoms in the primitive cell, 18.89 Å³ per atom, 4.54 g/cm³", "Neighbours: Zn1 has 4 P (1 at 2.37, 2 at 2.41 and 1 at 2.81 Å) and 3 Zn (1 at 3.02 and 2 at 3.09 Å) [ZnP₄ tetrahedron, uneven bonds, angles 102 to 117°]. Zn2 has 4 P (2 at 2.34 and 2 at 2.63 Å, the nearest two 121° apart) and 5 Zn (1 at 3.02, 2 at 3.09 and 2 at 3.13 Å) [ZnP₄ tetrahedron, uneven bonds, angles 99 to 121°]. Zn3 has 4 P (1 at 2.38, 2 at 2.42 and 1 at 2.81 Å) [ZnP₄ tetrahedron, uneven bonds, angles 100 to 117°]. P1 has 6 Zn (2 at 2.34, 2 at 2.38 and 2 at 2.81 Å). P2 has 6 Zn (2 at 2.34, 2 at 2.37 and 2 at 2.81 Å). P3 has 6 Zn (2 at 2.41, 2 at 2.42 and 2 at 2.63 Å).", "Formation energy: −0.206 eV per atom, from hcp Zn (space group P6_3/mmc) and black P (space group Cmce; measured enthalpies start from red P or else from white P, which lies higher).", "Magnetism: no moments survive from a start with parallel spins.", "Band gap (PBE): 0.32 eV, direct, at Γ."]}, "run_times": {"this_calculation": ["The learned potential PET-MAD, first guess at the structure, which DFT may not use (40 atoms): 10 s on 4 vCPUs (AMD EPYC).", "VASP, PBE single point, 3 runs (40 atoms): from 1.8 min (8 k-points, spin-polarised, light settings) to 5.8 min (32 k-points) on 32 vCPUs, summing to 11 min.", "The learned potential PET-OMat, finite-difference Hessian to precondition DFT's relaxation (40 atoms): 13 s on 4 vCPUs (Intel Xeon).", "VASP, PBE relaxation (40 atoms, 18 k-points, 5 steps): 8.7 min on 32 vCPUs (Intel Xeon).", "VASP, PBE single point with band energies (40 atoms, 36 k-points, bands at 46 k-points): 14 min on 32 vCPUs (AMD EPYC).", "Together these used 18 vCPU-hours."]}}